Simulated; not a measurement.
{"film": "amorphous Ga–Zn oxide (Ga:Zn = 2:1)", "defect": "one added O", "series": "Added O atoms in amorphous Ga–Zn oxide (Ga:Zn = 2:1), from site to site", "method": "Plane-wave PAW DFT in our DFT code, at the one k-point (¼, ¼, ¼) and at the film's own fixed lattice. r²SCAN found the structures, with the middle of a smooth cutoff at 330 eV in the searches and then at 540 eV. HSE06, DD-PBE0 and HISS are single points at those structures, at 510 eV. DD-PBE0 has 1/ε∞ = 0.313 of exact exchange, by the film's calculated ε∞, and HISS is a double range-separated hybrid. An even number of electrons was relaxed without spin, and then tested for a lower magnetic state in r²SCAN, but in the hybrids only at a peroxide's saddles with a narrow gap. \"HSE06, relaxed\" is no single point, but has each structure converged again in HSE06. At each charge DFT relaxed starting structures about the site. Where a first round of those gave a form of the wanted sort, with an even number of electrons, a learned potential proposed more. The lowest form of that sort was taken, which needn't be the lowest in the cell. Where hops were searched, it then settled, step by step, into any lower minimum that it reaches with its charge kept, either over less than 0.2 eV or, if that minimum is no hop away, by a way no higher than its lowest hop. The film wasn't annealed about it. At −2 the added O is an oxide ion like the rest, and is taken to be the one that is left over when all O are matched to the perfect film's sites by the least movement. At 0 two O are bonded, as a peroxide. The first starts lay within about 3.5 Å of the chosen O, and were followed wherever they relaxed to. The charge −1, which has one hole within 4.2 Å of the added O, was searched from their forms. A single hole counts as trapped if two atoms have at least 0.45 of its spin in r²SCAN, by Hirshfeld's moments. r²SCAN tends to spread a hole, and to distort the film too little about it. It may find none where a hybrid would, and the hybrids' single points may bind one too weakly. That, or a missed form, would make the correlation energy U too low. So a hole was also relaxed in HSE06 directly, with the metals pushed back from one O near the defect, and the spin set there. It began from r²SCAN's lowest minimum, or from the form with no hole, and r²SCAN's starts may include its result. In \"HSE06, relaxed\", levels and comparisons between sites take the lower of the two forms, unless that hole went over 4.2 Å away. Where it's over 0.1 eV the lower, those comparisons leave out the other methods' values that involve this charge, as a film's means always do. They leave out those values in every method where HSE06's hole didn't stay at the defect, and r²SCAN's lies over 0.2 eV above one that spread or went elsewhere. A formation energy has the Fermi level at the same method's conduction edge, counts O from ½O₂ at rest, and has Kumagai and Oba's correction for a charge's images. A level (q/q′) is the Fermi level at which those charges' lowest forms tie. Unless they say otherwise, levels are counted from the same method's conduction edge in the perfect cell, with its atoms at rest, so a positive one is in the band. The valence edge is that cell's highest filled level, and a level under it means that the holes would rather be in the band. Two charges' forms may lie at different places, and what is calculated from both then includes the energy of that move. The edges are from a 2×2×2 mesh through Γ. Electrons that spread over more than a quarter of the atoms are the band's, and give no value. Atoms' charges and spins, lengths and harmonic wavenumbers are r²SCAN's, the last with all but the defect's own atoms held. A free energy adds the ideal gases, those atoms' modes and an O₂'s spin states, less the chosen O's three modes for each O of the film that those atoms include or replace, and no other change in the film's vibrations or edges. To see whether the glass itself had relaxed, each of r²SCAN's forms was undone and relaxed, which can miss a gain. A form one hop away wasn't, and may include one. It's the end of a hop that was recorded, and others may end lower. In, Ga and Zn count as bonded to O, F or N within 2.65, 2.35 and 2.5 Å, and to Cl within 0.35 more. Two anions are bonded within 2.1 Å, or 2.3 with Cl. A metal's count of O leaves out an added O₂. Its bond to O is broken or made if it passes that length by 0.15 Å on both sides. Coordinates are in Å from the middle of the defect's anions, or from the O that has most of a lone hole, as are a form's distances to the chosen site and to other forms. The film's change leaves out any atom that is added or taken out, with its bonds.", "film's_making": "The film is modelled by 8 cubic, periodic and stoichiometric cells of 168 atoms, with no surface and no hydrogen of their own. A learned potential cooled each from a melt, at 10 K/ps from 1,900 to 700 K, at no pressure. r²SCAN relaxed the cells to zero pressure, though a cube keeps a shear stress of about 1 GPa, and aged them: it put a vacancy (neutral, and +2) or a proton at each O, or a hydride beside each metal atom, relaxed, undid that and relaxed again, and kept any form that was over 0.04 eV lower with no O–O or metal–metal bond. A wider search can still find lower ones. A sputtered or ALD film isn't made so, and its structure may differ.", "known_errors": "At 30 sites of ten such defects in three compositions, r²SCAN's search was repeated with up to twice the starts and other random shakes. Of their 55 forms, 51 kept their energy within 0.05 eV. The other four differed by 0.3 to 0.5 eV (20 to 35% of r²SCAN's mean gap), two each way, so a search can miss a lower form. In cells four times as large, relaxed again in r²SCAN at the lower cutoff and with no new search, 55 formation energies moved by 0.13 eV, and 39 levels by 0.12 (root mean squares; both about 9% of that gap). Those of charged added O, of two holes and of two trapped electrons moved by up to 0.5. At the same structures, 16 r²SCAN levels differed in VASP by 0.04 eV, and 47 formation energies by 0.08 (root mean squares; 3 and 6% of that gap). From each method's conduction edge, 27 two-electron levels of added O, and of N, F or Cl in an O's place, lay on average 0.60 eV higher in r²SCAN than in the RPA with G₀W₀'s edge, and 0.42 higher in HSE06 (20 and 14% of G₀W₀'s gap). DD-PBE0's and HISS's differed from the RPA's by 2 and 4% of it (root mean squares).", "lab_check": "No energy or level of this defect in an amorphous film was compared with a measurement, so those and their trends with composition are unchecked. We found no sound measured energy of a peroxide of In, Ga or Zn. In crystals, the enthalpies of making Li₂O₂, SrO₂ and BaO₂ from their metals' oxides and O₂ were compared with measured ones, at 298 K and with r²SCAN's harmonic modes. HSE06's were too high by 0.29 eV for each added O (a root mean square; 49% of their size), which misses our bar of 0.2 eV, DD-PBE0's by 49%, HISS's by 41% and r²SCAN's by 27%. HSE06's changes between metals were off by 17% of the measured changes, within our bar of 50%. HSE06's gap of amorphous InGaZnO₄ is 21% under measured ones, and DD-PBE0's and HISS's are 8 to 9% over.", "cell": {"atoms": "Ga48 Zn24 O96", "side_Å": 12.8, "film's_density_g/cm³": 5.08}, "site": "cell 4, site 104, an O that was chosen at random, apart from its cell's others", "cell's_gap_eV": {"r²SCAN": 1.93, "HSE06": 3.16, "DD-PBE0": 4.5, "HISS": 4.12, "HSE06, relaxed": 3.23}, "calculated_static_permittivity_in_the_correction": 10.4, "charges": [{"charge": "0", "starting_structures": "48", "it_is": "a peroxide ion", "bonds": ["O–O at 1.477 Å"], "its_anions": [{"atom": "O", "its_metals_(and_how_many_O_each_has)": "Ga at 1.95 Å (4 O), Zn at 2.03 Å (4 O), Ga at 2.03 Å (4 O)", "Bader_charge_e": -0.76}, {"atom": "O", "its_metals_(and_how_many_O_each_has)": "Ga at 1.99 Å (5 O), Zn at 2.22 Å (5 O)", "Bader_charge_e": -0.67}], "from_the_chosen_site_Å": 3.66, "film's_change": {"furthest_move": "O by 0.28 Å"}, "atoms_within_3.5_Å_xyz": "O -0.55 0.49 0.03; O 0.55 -0.49 -0.03; Ga -0.53 1.01 1.90; Zn -0.55 1.10 -1.91; Ga -2.21 -0.67 -0.12; Ga 2.36 -0.12 0.71; O 1.30 0.99 2.05; Zn 0.13 -2.67 0.03; O -1.26 -0.61 2.31; O 1.21 0.44 -2.53; O -2.27 0.07 -1.81; O 1.36 -2.27 1.54; O -1.87 -2.44 -0.03; O 0.38 -2.43 -1.95; Ga 1.82 -1.34 -2.23; O 2.84 -1.34 -0.71; O -0.11 3.42 0.40; Zn 0.03 -1.83 2.93", "its_own_atoms'_wavenumbers_cm⁻¹": [873, 577, 472, 375, 282, 266], "formation_energy_eV": {"r²SCAN": 1.24, "HSE06": 1.47, "DD-PBE0": 1.47, "HISS": 1.47, "HSE06, relaxed": 1.47}, "to_add_for_a_free_energy_eV": {"against": "0.2 bar of O₂"}}, {"charge": "−1", "starting_structures": "18, of which 16 trapped their charge on other atoms", "its_anions": [{"atom": "O", "its_metals_(and_how_many_O_each_has)": "Ga at 1.84 Å (4 O), Zn at 2.06 Å (5 O), Zn at 2.26 Å (5 O)", "Bader_charge_e": -0.96, "spin": 0.56}], "atoms_with_at_least_0.1_of_the_hole's_spin": [{"atom": "O", "its_metals_(and_how_many_O_each_has)": "Ga at 1.84 Å (4 O), Zn at 2.06 Å (5 O), Zn at 2.26 Å (5 O)", "Bader_charge_e": -0.96, "spin": 0.56, "is_the_defect's_own_atom": true}, {"atom": "O", "its_metals_(and_how_many_O_each_has)": "Ga at 1.83 Å (4 O), Ga at 1.90 Å (4 O), Zn at 2.12 Å (5 O)", "Bader_charge_e": -1.12, "spin": 0.33, "from_the_first_Å": 2.25, "is_the_defect's_own_atom": false}], "from_the_chosen_site_Å": 5.96, "film's_change": {"furthest_move": "O by 0.98 Å", "move_over_0.5_Å": "1 O and 1 Ga", "bonds_broken": "2 Ga–O", "bonds_made": "1 Ga–O"}, "atoms_within_3.5_Å_xyz": "O 0.00 0.00 0.00; Ga 1.29 -1.31 0.05; Zn 0.24 1.06 -1.74; O -0.71 -0.82 -1.97; Zn -1.61 0.53 1.50; O -1.00 2.28 0.91; O -2.30 -1.16 0.69; O 1.68 2.05 -0.70; Ga 0.82 2.52 0.85; Ga -2.33 -1.03 -1.13; O 2.51 -0.58 1.16; O 1.81 -1.69 -1.76; O 0.79 -2.97 0.55; O -0.99 2.38 -2.24", "formation_energy_eV": {"r²SCAN": 0.21, "HSE06": 0.34, "DD-PBE0": -0.24, "HISS": -0.12, "HSE06, relaxed": 0.29}, "of_which_the_images'_correction_in_r²SCAN_eV": 0.11, "the_hole_as_it_relaxed_in_HSE06_directly,_with_that_method's_lengths_and_spins": {"its_anions": [{"atom": "O", "its_metals_(and_how_many_O_each_has)": "Ga at 1.84 Å (4 O), Zn at 2.06 Å (5 O), Zn at 2.31 Å (5 O)", "spin": 0.62}], "atoms_with_at_least_0.1_of_the_hole's_spin": [{"atom": "O", "its_metals_(and_how_many_O_each_has)": "Ga at 1.84 Å (4 O), Zn at 2.06 Å (5 O), Zn at 2.31 Å (5 O)", "spin": 0.62, "is_the_defect's_own_atom": true}, {"atom": "O", "its_metals_(and_how_many_O_each_has)": "Ga at 1.82 Å (4 O), Ga at 1.89 Å (4 O), Zn at 2.15 Å (5 O)", "spin": 0.31, "from_the_first_Å": 2.2, "is_the_defect's_own_atom": false}], "from_the_chosen_site_Å": 5.97, "from_the_other_charges'_forms_Å": {"0": 5.7, "−2": 1.3}, "film's_change": {"furthest_move": "O by 0.94 Å", "move_over_0.5_Å": "1 O and 1 Ga", "bonds_broken": "2 Ga–O", "bonds_made": "1 Ga–O"}, "formation_energy_eV": {"HSE06, relaxed": 0.29}}}, {"charge": "−2", "starting_structures": "48", "it_is": "an oxide ion", "its_anions": [{"atom": "O", "its_metals_(and_how_many_O_each_has)": "Ga at 1.83 Å (4 O), Zn at 1.96 Å (4 O), Ga at 2.00 Å (5 O)", "Bader_charge_e": -1.32}], "from_the_chosen_site_Å": 7.06, "film's_change": {"furthest_move": "O by 1.37 Å", "move_over_0.5_Å": "7 O, 3 Ga and 3 Zn", "bonds_broken": "3 Ga–O and 4 Zn–O", "bonds_made": "3 Ga–O and 3 Zn–O"}, "atoms_within_3.5_Å_xyz": "O 0.00 0.00 0.00; Ga 0.98 -1.26 -0.89; Zn -1.86 0.41 0.49; Ga 1.36 0.30 1.44; Ga 0.22 2.39 -0.34; O 2.44 -0.65 0.16; O 0.84 2.10 1.38; O -1.60 2.17 -0.32; O 0.60 -1.11 2.49; O 1.09 1.81 -1.86; O 0.38 -2.95 -0.57; O -2.85 -1.12 -0.30; O -1.24 -0.74 -2.81; Zn -0.32 0.99 -3.00; O -2.05 0.25 2.46; O 1.23 -1.60 -2.78", "its_own_atoms'_wavenumbers_cm⁻¹": [690, 451, 297], "formation_energy_eV": {"r²SCAN": -1.73, "HSE06": -2.07, "DD-PBE0": -3.29, "HISS": -3.14, "HSE06, relaxed": -2.13}, "of_which_the_images'_correction_in_r²SCAN_eV": 0.33, "to_add_for_a_free_energy_eV": {"against": "0.2 bar of O₂"}}], "between_the_charges'_forms_in_r²SCAN_Å": {"0 and −1": 5.7, "0 and −2": 6.7, "−1 and −2": 1.3}, "levels_from_the_conduction_edge_eV": {"(0/−2)": {"r²SCAN": -1.49, "HSE06": -1.77, "DD-PBE0": -2.38, "HISS": -2.3, "HSE06, relaxed": -1.8}, "(0/−1)": {"r²SCAN": -1.03, "HSE06": -1.13, "DD-PBE0": -1.71, "HISS": -1.58, "HSE06, relaxed": -1.17}, "(−1/−2)": {"r²SCAN": -1.95, "HSE06": -2.41, "DD-PBE0": -3.05, "HISS": -3.02, "HSE06, relaxed": -2.43}}, "those_levels_over_the_valence_edge_eV": {"(0/−2)": {"r²SCAN": 0.45, "HSE06": 1.38, "DD-PBE0": 2.12, "HISS": 1.82, "HSE06, relaxed": 1.43}, "(0/−1)": {"r²SCAN": 0.9, "HSE06": 2.02, "DD-PBE0": 2.79, "HISS": 2.54, "HSE06, relaxed": 2.06}, "(−1/−2)": {"r²SCAN": -0.01, "HSE06": 0.74, "DD-PBE0": 1.45, "HISS": 1.1, "HSE06, relaxed": 0.81}}, "correlation_energy_U,_the_second_electron's_level_less_the_first's_eV": {"r²SCAN": -0.91, "HSE06": -1.28, "DD-PBE0": -1.34, "HISS": -1.44, "HSE06, relaxed": -1.25}, "stablest_of_these_charges_at_the_conduction_edge,_before_any_hop": {"r²SCAN": "−2", "HSE06": "−2", "DD-PBE0": "−2", "HISS": "−2", "HSE06, relaxed": "−2"}, "those_methods_agree_on_it": true, "notes": ["At charge −2, this is the form into which it settled while its hops were searched, 0.24 eV under the first search's lowest in r²SCAN.", "At charge −2, the film doesn't go back once the defect is undone, but in r²SCAN stays 0.39 eV over where it began.", "At charge −1, r²SCAN's search also reached a form that is 0.48 eV lower, but isn't counted, as it traps its charge on other atoms.", "In r²SCAN the level (−1/−2) is under the valence edge, so that charge's holes would rather be in the band."], "note_on_the_runs": "A run of rough relaxations has up to four, with the time of all and the steps of the longest.", "run_times": ["rough r²SCAN relaxations of a search, in our DFT code, 52 runs (168 to 169 atoms): 93 to 2,976 s each on 4 vCPUs (AMD EPYC, AMD EPYC 9755, Intel Xeon).", "relaxations with a learned potential, and not DFT, 2 runs (169 atoms): 7 s each on one shared H100.", "r²SCAN relaxation and single point, in our DFT code, 6 runs (168 to 169 atoms): 209 to 455 s each on 8 vCPUs (AMD EPYC, AMD EPYC 9755, Intel Xeon).", "single points in HSE06, DD-PBE0, HISS, with the search for lower states, in our DFT code, 5 runs (169 atoms): 38 to 124 s each on one H100.", "HSE06 relaxation and single point, in our DFT code, 7 runs (169 atoms): 20 to 73 s each on one H100.", "r²SCAN force constants by finite differences, in our DFT code, 4 runs (168 to 169 atoms): 155 to 348 s each on 8 vCPUs (AMD EPYC, AMD EPYC 9755).", "the molecule O₂ in each method, in our DFT code (2 atoms): 43 s on one H200.", "rough r²SCAN relaxations of a search, in our DFT code (168 atoms): 7 s on one H200.", "r²SCAN relaxation and single point, in our DFT code (168 atoms): 10 s on one H200.", "single points in HSE06, DD-PBE0, HISS, with the search for lower states, in our DFT code (168 atoms): 38 s on one H200.", "HSE06 relaxation and single point, in our DFT code (168 atoms): 18 s on one H200.", "single points in r²SCAN, HSE06, DD-PBE0, HISS, with the search for lower states, in our DFT code (168 atoms): 110 s on one H200.", "single points in HSE06, with the search for lower states, in our DFT code (168 atoms): 33 s on one H200."]}